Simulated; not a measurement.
{"material": "amorphous Zr₅₄Al₂₃Sc₂₃ oxide", "nominal_atomic_percent": {"Al": 8.3, "O": 63.9, "Sc": 8.3, "Zr": 19.49}, "how_its_cells_were_made": "The learned potential PET-MAD-S 1.6 cooled 6 melts of about 97 atoms (starting temperature 3500 to 4300 K) at 77 to 96 K/ps, with its pressure corrected to DFT's, to 45% of their starting temperature, and then to 300 K in a few ps. VASP, in r²SCAN+rVV10 without spin, then relaxed each glass's atoms and volume at 0 K. Springs kept the hot anions from pairing. So fast a quench leaves more disorder than a real glass has, and the composition may really crystallise or unmix.", "cell": "Number 6 of 6. One cell's values scatter about the glass's.", "atoms_in_the_cell": {"Al": 8, "O": 62, "Sc": 8, "Zr": 19}, "structure": {"method": "A learned potential's quench, last relaxed in r²SCAN+rVV10 by our DFT code.", "cubic_cell_side_angstrom": 10.399, "positions_angstrom": {"Al": [[3.34, 7.67, 1.24], [3.28, 4.76, 0.29], [9.63, 6.66, 4.78], [0.2, 3.9, 0.71], [9.09, 1.93, 8.78], [6.23, 0.89, 8.75], [10.0, 7.83, 8.68], [1.97, 6.72, 8.67]], "O": [[3.26, 8.39, 5.21], [4.68, 5.71, 4.4], [3.42, 7.65, 7.82], [7.24, 5.22, 4.29], [9.96, 8.85, 7.24], [4.53, 4.36, 1.5], [9.82, 5.34, 3.58], [3.63, 9.18, 2.43], [4.54, 0.54, 4.68], [2.56, 0.52, 7.2], [4.48, 3.14, 4.18], [1.84, 2.84, 4.12], [9.62, 0.75, 10.12], [9.82, 2.82, 1.93], [2.1, 3.07, 6.82], [4.45, 1.67, 1.94], [1.7, 0.35, 4.71], [0.18, 6.18, 8.8], [6.72, 0.18, 10.32], [5.0, 5.07, 9.5], [7.28, 5.27, 1.72], [2.76, 6.42, 10.26], [7.79, 0.7, 7.82], [0.52, 7.64, 4.0], [4.03, 9.12, 0.04], [8.38, 1.39, 3.37], [9.61, 0.13, 5.07], [9.96, 5.58, 0.94], [2.78, 3.5, 9.53], [9.43, 8.31, 10.3], [1.45, 0.41, 2.11], [7.91, 2.58, 10.07], [2.1, 0.48, 9.89], [2.04, 5.37, 4.58], [4.81, 2.7, 6.57], [7.07, 10.23, 5.41], [9.83, 5.57, 6.16], [1.33, 8.5, 9.04], [1.43, 8.17, 1.52], [7.67, 7.85, 2.17], [8.33, 7.2, 8.05], [5.48, 2.45, 9.24], [7.08, 5.11, 7.05], [1.78, 4.35, 1.48], [10.39, 1.29, 7.6], [1.94, 5.68, 7.15], [0.0, 3.29, 9.45], [6.01, 8.28, 4.08], [6.64, 7.64, 9.92], [7.01, 2.77, 4.85], [6.91, 2.78, 2.01], [6.62, 10.33, 2.42], [4.64, 5.39, 6.97], [2.89, 6.44, 2.53], [9.47, 10.03, 2.14], [6.13, 7.97, 6.88], [9.75, 2.92, 4.82], [8.46, 7.94, 5.08], [5.08, 10.23, 7.87], [7.61, 5.21, 9.57], [8.74, 3.12, 7.39], [5.06, 7.2, 1.51]], "Sc": [[1.56, 2.1, 8.64], [2.07, 9.05, 3.57], [3.27, 4.35, 3.11], [5.96, 8.95, 0.91], [0.71, 10.28, 6.48], [3.28, 0.38, 1.24], [4.23, 3.68, 8.18], [8.36, 1.66, 5.91]], "Zr": [[8.34, 3.76, 3.36], [0.93, 6.31, 2.37], [8.06, 9.46, 3.63], [8.23, 6.72, 0.52], [6.15, 6.43, 8.31], [8.99, 5.01, 7.97], [5.13, 9.23, 5.56], [8.12, 1.15, 1.16], [3.27, 6.47, 5.91], [0.45, 9.72, 0.47], [3.29, 9.53, 8.58], [5.82, 4.33, 5.55], [3.2, 1.88, 5.46], [5.76, 1.62, 3.37], [7.99, 8.92, 6.84], [0.18, 1.35, 3.51], [6.33, 3.86, 0.26], [0.89, 4.17, 5.61], [6.09, 6.51, 3.04]]}}, "density": {"method": "The volume that VASP's r²SCAN+rVV10 gave after the learned potential's quench.", "known_error": "It was 4% from the measured density (root mean square) in 45 oxide glasses and dense films.", "g_per_cm3": 4.87}, "thermal_conductivity": {"method": "Calculated by the harmonic theory of Allen and Feldman, in r²SCAN+rVV10 without spin, by our plane-wave PAW DFT code. That relaxed the cell's atoms again at its volume, to 0.003 eV/Å, and found its force constants by perturbation theory, at 500 eV and Γ. They were interpolated to 4×4×4 wavevectors, with the long-ranged forces of the Born charges. A mode's diffusivity sums its couplings to the others by the heat flux, and we gave that sum's delta function a Gaussian's standard deviation of 1.3 meV, which is four spacings of the lower half of the modes. The modes have Bose–Einstein statistics, and the structure is frozen at every temperature. Anharmonicity, the long free paths of sound waves, any electrons' heat and a film's interfaces are left out.", "known_error": "It usually reads low, and it failed its check on films. For about 55 bulk oxide glasses at room temperature, it gave a median 0.8 of the measured value, and 0.65 to 1.1 for eight in ten. About a quarter of those were measured as diffusivities, which we multiplied by our own heat capacities. For 19 oxide and nitride films the median was 0.8 too, but that range was 0.5 to 1.6, and it predicted the changes between one laboratory's films no better than assuming none. In–Zn and In–Ga–Zn oxides read 0.45 to 0.75, and no oxide of Hf or Zr could be checked. Other temperatures are nearly unchecked, and the cold values can be much lower still, as Si₃N₄'s was at 100 K.", "cautions": ["Some of these results are doubtful; see the notes after them."], "at_300_k_w_per_m_k": 1.17, "along_x_y_and_z_at_300_k_w_per_m_k": [1.18, 1.12, 1.2], "by_temperature_w_per_m_k": {"100 K": 0.505, "150 K": 0.757, "200 K": 0.943, "250 K": 1.08, "300 K": 1.17, "400 K": 1.29, "500 K": 1.35, "600 K": 1.39}, "notes_on_the_results": {"cautions": ["In this cell, the Bragg reflections are near or over our limit for a glass, so there may be some crystalline order."]}}, "dielectric_response": {"method": "Perturbation theory in r²SCAN+rVV10 by our DFT code, on a shifted 2×2×2 mesh, with the ions' part from the harmonic modes at Γ. One soft mode can dominate that part in a cell.", "known_error": "These weren't themselves checked against measurements. In 356 oxide cells both constants were a median 2% above those of a method in VASP, whose static constant erred by about 25% against measured oxides. That one was 1.6 to 1.8 times too high for five of nine films with much La or Zr, and only 0.4 to 0.6 of the four highest measured constants, those of Nb₂O₅, SrTa₂O₆, LaLuO₃ and a bismuth borate.", "electronic_dielectric_constant": 4.38, "static_dielectric_constant": 19.8, "mean_born_charges_e": {"Al": 3.07, "O": -2.43, "Sc": 3.75, "Zr": 5.06}}, "run_times": ["r²SCAN+rVV10 relaxation, perturbation theory with a field and Allen–Feldman sums in our DFT code (97 atoms): 422 s on 16 vCPUs (AMD EPYC)."]}